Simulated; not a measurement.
{"formula": "Ti2Pd2InSb", "space_group": "I-42d", "property": "orbital make-up of the electronic states", "method": {"name": "r²SCAN, with Löwdin's projections of the states", "program": "our DFT code", "known_error": "In our tests on 61 crystals, our DFT code and VASP agreed within 0.05 eV on a centre and 1 point on a share nine times in ten, but another choice of orbitals often changes a share by 10 to 60% of itself, and typically moves a centre by 0.1 eV, or by 0.3 for an early metal's d and 0.7 for a metal's p."}, "notes": ["Our DFT code projects the states on free atoms' orbitals, made orthogonal by Löwdin's method, and our own script averages over energy, so counts and shares are approximate.", "A shell's centre is the mean energy of the middle 80% of its filled states, over all its element's atoms, and its marks are the means around their 10% and 90% points. Its count includes its share of the bonds, so a formally empty shell has one too.", "Energies are from the valence-band top, and states are counted down to −12 eV, or −17 for Ti 3d, In 5s, In 5p, Sb 5s and Sb 5p. A shell may have gaps between its marks, so its centre is a mean and needn't be a level. Weight in a distant band can pull a mark far out, and the centre too.", "The shares of the highest filled and the lowest empty state are means over any states that are degenerate with them. Those within 0.3 eV can differ, since a flatter band nearby can outweigh that state.", "The rest of the states lies in shells that aren't named, such as most elements' outer s, or in no orbital, as between the atoms. Most metals' empty p shells aren't projected on, so their neighbours' counts and shares take in part of that weight.", "These states are calculated without spin–orbit coupling, which would split In 5p and Sb 5p.", "The remaining notes are on the crystal's structure and ground state.", "In an intermetallic compound, boride, carbide or silicide of a transition metal, the gap in r²SCAN can be too wide as well as too narrow."], "structure": {"cell": {"a": 6.166, "c": 12.382}, "sites": [["Ti", "8c", 0, 0, 0.2454], ["Pd", "8d", 0.256, 0.25, 0.125], ["In", "4a", 0, 0, 0], ["Sb", "4b", 0, 0, 0.5]], "relaxed_in": "r²SCAN", "starting_structure": "a calculated one from the Open Quantum Materials Database"}, "values": {"filled_shells": {"Ti 3d": {"electrons_per_atom": 2.8, "centre_eV": -1.53, "lower_mark_eV": -4.6, "upper_mark_eV": -0.2}, "Pd 4d": {"electrons_per_atom": 9.2, "centre_eV": -3.99, "lower_mark_eV": -5.1, "upper_mark_eV": -2.8}, "In 5s": {"electrons_per_atom": 1.2, "centre_eV": -5.7, "lower_mark_eV": -7.1, "upper_mark_eV": -2.2}, "In 5p": {"electrons_per_atom": 2.6, "centre_eV": -2.01, "lower_mark_eV": -4.9, "upper_mark_eV": -0.4}, "Sb 5s": {"electrons_per_atom": 1.6, "centre_eV": -10.03, "lower_mark_eV": -10.8, "upper_mark_eV": -4.6}, "Sb 5p": {"electrons_per_atom": 3.7, "centre_eV": -3.43, "lower_mark_eV": -5.4, "upper_mark_eV": -0.9}}, "shares_within_0.3_eV_of_the_valence_band_top_percent": {"Ti 3d": 74, "In 5p": 15, "Pd 4d": 3, "Sb 5p": 2, "the rest": 5}, "shares_within_0.3_eV_of_the_conduction_band_bottom_percent": {"Ti 3d": 70, "Pd 4d": 14, "In 5p": 8, "Sb 5p": 5, "the rest": 2}, "shares_of_the_highest_filled_state_percent": {"Ti 3d": 90, "In 5p": 2, "Pd 4d": 1, "Sb 5p": 1, "the rest": 6}, "shares_of_the_lowest_empty_state_percent": {"Ti 3d": 64, "Pd 4d": 17, "In 5p": 12, "Sb 5p": 5, "the rest": 2}}, "ground_state": {"method": "r²SCAN", "program": "our DFT code", "energy_above_hull_meV_per_atom": 7, "magnetic_order": "none"}, "run_times": {"this_property": ["Our DFT code, r²SCAN single point with density of states (12 atoms, 6×6×6 k-mesh, 10×10×10 k-mesh for the density of states): 39 s on 16 vCPUs (AMD EPYC)."]}}